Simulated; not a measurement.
{"formula": "Ca2AuSn", "space_group": "Fm-3m", "property": "optical response and colour of a metal", "method": {"name": "r²SCAN", "program": "dft", "known_error": "In our tests on 21 metals, its reflectance near 633 nm missed the measured one by 4 percentage points in the median, but by 19 to 28 in copper, TiN and AuAl₂, and in an earlier test by 38 in VN."}, "notes": ["The spectrum is that of independent particles, without local fields or spin–orbit coupling. The free electrons' damping isn't calculated, but taken as 0.1 eV. The transitions between bands are smeared by 0.1 eV, and their lifetimes, which would smooth peaks and dips, are left out.", "A reflectance is a flat surface's at normal incidence, and the colour is that of its mirror reflection in daylight. They and ε are means over polarisations. The film is free-standing and has that mean ε, and the sunlight is AM1.5G. The sphere is far smaller than the wavelength, and a value for a range is a mean over photon energy. The dip is the lowest clear local minimum from 390 to 750 nm, and its place is only rough.", "r²SCAN puts the filled d bands of Au too high, so any transitions from them begin too low, in a true metal by some tenths of an eV.", "The lowest plasmon is taken as the first energy at which ε₁ rises through zero with an ε₂ under 2, or under 5 if that zero is sharp. The strongest peak of energy loss can lie far higher. Over 8 eV ε₁ often grazes zero, so the plasmon can be many eV wide, and another zero could have counted. Its energy hasn't been tested against measurement."], "caution": "The crystal's structure or ground state is in some doubt; see the notes after the results.", "values": {"unscreened_plasma_energy_of_free_electrons_eV": 4.87, "lowest_plasmon_eV": 11.23, "interband_onset_eV": null, "reflectance_percent": {"450 nm": 56, "550 nm": 52, "633 nm": 59, "650 nm": 60}, "permittivity_at_633_nm": {"ε1": -6.5, "ε2": 14}, "dip_in_reflectance": {"wavelength_nm": 550, "reflectance_percent": 52}, "interband_ε2": {"0.5 eV": 67, "0.75 eV": 22, "1 eV": 8.4, "1.25 eV": 16, "1.5 eV": 19, "2 eV": 13, "3 eV": 5.9, "5 eV": 3.3}, "plasmonic_quality_−ε1/ε2_at_633_nm": 0.48, "colour_CIELAB": {"L*": 79, "a*": 3, "b*": -1, "C*": 3}, "sunlight_absorbed_by_an_opaque_piece_percent": 40, "daylight_through_a_10_nm_film_percent": 34, "absorption_of_a_small_sphere_in_water_um2_per_um3": {"400 to 700 nm": 28, "700 to 1350 nm": 7.6}, "mean_interband_ε2_from_800_to_2500_nm": 22}, "structure": {"cell": {"a": 7.45}, "sites": [["Ca", "8c", 0.25, 0.25, 0.25], ["Au", "4a", 0, 0, 0], ["Sn", "4b", 0.5, 0.5, 0.5]], "relaxed_in": "r²SCAN", "starting_structure": "a calculated one from the Alexandria database"}, "ground_state": {"method": "r²SCAN", "program": "dft", "energy_above_hull_meV_per_atom": 50, "magnetic_order": "none"}, "notes_on_the_results": {"notes": ["The mean ε₁ first rises through zero at 4.78 eV, but with an ε₂ of 3.4 that is too damped to count as a plasmon. With such a loss a zero counts only if its width is under a fifth of its energy, and this one's width is 2.16 eV. The lowest zero that is sharp, or has little loss, is the plasmon at 11.23 eV.", "Up to 8 eV, the mean ε₂ of the transitions between bands has local peaks of 68 at 0.5 eV, 21 at 1.6 eV and 6.6 at 5.6 eV. It is already over 1 at 0.3 eV, the lowest energy that is looked at, so no onset is given. A clear window, in which it stays under 1 just above the plasmon, is looked for only where the plasmon lies under 5 eV.", "Between 0.5 and 5 eV, a small sphere of it in water absorbs with its most prominent peak at 4.07 eV, where its cross-section for each volume is 85 μm² per μm³ and ε is −1.7 + 4.3i. The sphere's plasmon needs ε₁ near −3.5 and a small ε₂.", "The remaining notes are on the crystal's structure and ground state.", "Another structure of this formula, one from Alexandria in space group P4/mmm, lies 14 meV per atom below the crystal."]}, "run_times": {"this_property": ["r²SCAN single point with independent-particle optics (4 atoms, 8×8×8 k-mesh, 67 bands, k·p interpolation between the k-points): 32 s on 4 vCPUs (Intel Xeon)."]}}